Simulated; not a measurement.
{"formula": "MgFe6Ge4", "space_group": "R-3m", "property": "magnetocrystalline anisotropy and orbital moments", "method": {"name": "r²SCAN with spin–orbit coupling, in the projected form, by second variation, summed by tetrahedra, without the spins' canting", "program": "dft", "known_error": "On 20 ferromagnetic metals in our tests, given their measured structures and orders, it had the measured easy direction for 16 and the anisotropy constant within a factor of two for 10, but another order can reverse its sign. r²SCAN has no unique form for spins that can tilt. On 60 random magnets with small cells, in the DFT code but with smearing, older PAW data and coarser k-meshes, the spin–orbit part in its multicollinear form, which we trust less, differed from the projected form's by a median of 21%, and had the other sign for 6."}, "notes": ["The anisotropy is for 0 K, and includes the dipolar energy. We haven't tested the orbital moments against measurements.", "An element's sites are numbered as they come in the structure.", "The remaining notes are on the crystal's structure and ground state.", "r²SCAN puts the magnetic metals Cr, Fe and Co too low in energy beside many of their compounds, so one that has been made can seem unstable, most of all where that element is among its competing phases.", "r²SCAN can give a metal moments that are too large, or that the real one lacks, and can choose the wrong order."], "structure": {"cell": {"a": 5.091, "c": 19.932}, "sites": [["Mg", "3a", 0, 0, 0], ["Fe", "18h", 0.1625, 0.8375, 0.4361], ["Ge", "6c", 0, 0, 0.1306], ["Ge", "6c", 0, 0, 0.333]], "relaxed_in": "r²SCAN", "starting_structure": "a calculated one from the Open Quantum Materials Database"}, "values": {"anisotropy_constant_MJ_per_m3": 0.14, "anisotropy_energy_meV_per_magnetic_atom": 0.021, "easy_axis": "c", "direction_is_clear_of_the_k_point_error": true, "orbital_moments_μB": {"spins along c": {"Fe": 0.061}, "spins along a": {"Fe": 0.057}}}, "ground_state": {"method": "r²SCAN", "program": "dft", "energy_above_hull_meV_per_atom": 50, "magnetic_order": "antiferromagnetic"}, "notes_on_the_results": {"notes": ["In the calculated order, spins are parallel out to 3.92 Å, and opposed in all of the Fe–Fe pairs at 4.10 Å and in none at 4.41 Å. The real crystal's pattern can be another.", "Spin–orbit coupling is added to the collinear state by second variation. In r²SCAN the spin moments within atomic spheres are Fe ±2.67, Ge1 ±0.09 μB.", "The easy axis is c. Spins at right angles to it, along a, cost 0.0214 meV per magnetic atom more, so K = 0.138 MJ/m³, to within about 0.038 from the k-points and how they are summed.", "In meV per magnetic atom, the energy along a less that along c is made of +0.136 from spin–orbit coupling in second variation with smearing, +0.012 from removing the smearing and −0.126 from the dipolar fields between the atoms (without a sample's shape). Half the change in each element's spin–orbit energy is Mg +0.000, Fe +0.179, Ge −0.044. That splits what two elements cause together equally between them, and would add up to the first part if second order were exact.", "Orbital moments are means over a site's atoms, projected on orthogonalised (Löwdin) atomic orbitals, in second variation, and positive where parallel to the atom's spin.", "The dipolar part is summed over the spin density of the run without spin–orbit coupling. It leaves out each atom's field on itself, taking an atom to be all the points that lie nearest to it.", "In its projected form, r²SCAN sees the spin density only along the direction that is being tested, so a tilt of the spins away from that direction has no exchange field. Symmetry lets the spins cant when they lie along some of these directions. The projected form leaves out the energy of that canting, which can exceed the whole anisotropy, and reverse its sign.", "The finest k-mesh has 1,352 points. The directions' energies are summed on it by tetrahedra, which have no smearing but converge more slowly with the k-mesh. The density, the spin and orbital moments and the elements' shares have a Gaussian smearing of 0.1 eV. The PAW data and the cutoff, of 561 eV, are the defaults of the DFT code."]}, "run_times": {"this_property": ["r²SCAN single point (22 atoms, 169 k-points, spin-polarised): 73 s on 8 vCPUs (Intel Xeon).", "NumPy and SciPy, dipolar sum over the spin density: 18 s on 8 vCPUs (Intel Xeon).", "r²SCAN single point with force-theorem magnetic anisotropy, continued from the converged state, 2 runs (22 atoms, 169 k-points, spin-polarised): 3.2 min and 12 min (1,352-point k-mesh for the non-self-consistent bands) on 8 vCPUs (Intel Xeon).", "Together these used 2.2 vCPU-hours."]}}